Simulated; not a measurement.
{"formula": "ZrTeO5", "space_group": "C2/c", "property": "Seebeck coefficient against doping and temperature", "of": {"carriers": "holes"}, "method": {"name": "Boltzmann equation at a constant relaxation time, on r²SCAN's bands with spin–orbit coupling", "program": "The DFT code and BoltzTraP2 26.3.1", "known_error": "In our only tests with gaps over 1 eV in r²SCAN, on three oxides and TiCoSb, whose gaps reach 2.2 eV, it fell short of all 14 measured coefficients, typically by a third."}, "notes": ["BoltzTraP2 interpolated the bands from 262 k-points that symmetry leaves distinct, and misses further points near the edges by about 1 meV.", "Each mass is that of one parabolic band with as many holes and the same conductivity or Seebeck coefficient.", "The values without an axis are for grains of all orientations side by side. In so low a symmetry the axes are the conductivity's principal ones, which are found anew at each doping and temperature.", "While one sign of carrier conducts, the coefficient depends on how the relaxation time changes with energy, and not on its length. The second set of values has scattering in proportion to the density of states, which in doped crystals missed measurements by more, nearly always falling short, and sometimes had the wrong sign.", "Doping only moves the Fermi level in the static crystal's bands, which is crude at 10²¹ per cm³. Phonon drag and polarons are left out, and whether the crystal can be so doped or so heated isn't calculated.", "The remaining notes are on the crystal's structure and ground state.", "The gap in r²SCAN is typically 20 to 30% too narrow, by our tests."], "caution": "Some of these results are doubtful; see the notes after them.", "values": {"net_doping_per_cm3": [1e+18, 1e+19, 1e+20, 1e+21], "seebeck_coefficient_microvolt_per_K": {"300 K": [595, 398, 208, 66], "600 K": [692, 494, 300, 132], "900 K": [756, 558, 361, 180]}, "seebeck_coefficient_with_scattering_by_density_of_states_microvolt_per_K": {"300 K": [540, 344, 160, 19], "600 K": [627, 429, 234, 59], "900 K": [682, 484, 287, 105]}, "seebeck_coefficient_by_axis_microvolt_per_K": {"best conducting": {"300 K": [594, 396, 206, 71], "600 K": [703, 505, 310, 148], "900 K": [772, 574, 378, 198]}, "second": {"300 K": [598, 401, 212, 64], "600 K": [685, 487, 292, 118], "900 K": [741, 543, 346, 163]}, "third": {"300 K": [592, 395, 204, 54], "600 K": [683, 485, 289, 115], "900 K": [743, 544, 348, 166]}}, "conductivity_over_relaxation_time_1e18_per_ohm_m_s": {"300 K": [0.014, 0.14, 1.3, 11], "600 K": [0.012, 0.12, 1.2, 9.8], "900 K": [0.0097, 0.096, 0.95, 8.4]}, "conductivity_over_relaxation_time_by_axis_1e18_per_ohm_m_s": {"best conducting": {"300 K": [0.018, 0.18, 1.7, 15], "600 K": [0.015, 0.15, 1.5, 14], "900 K": [0.013, 0.13, 1.3, 12]}, "second": {"300 K": [0.017, 0.17, 1.7, 15], "600 K": [0.015, 0.15, 1.5, 12], "900 K": [0.012, 0.12, 1.1, 9.7]}, "third": {"300 K": [0.0061, 0.061, 0.6, 4.7], "600 K": [0.0051, 0.051, 0.49, 3.9], "900 K": [0.0039, 0.039, 0.38, 3.2]}}, "fermi_level_below_the_valence_band_top_eV": {"300 K": [-0.11, -0.05, 0.02, 0.15], "600 K": [-0.29, -0.17, -0.04, 0.12], "900 K": [-0.49, -0.31, -0.13, 0.07]}, "conductivity_mass_in_electron_masses": {"300 K": [2.1, 2.1, 2.1, 2.5], "600 K": [2.4, 2.4, 2.4, 2.9], "900 K": [2.9, 2.9, 3.0, 3.4]}, "seebeck_mass_in_electron_masses": {"300 K": [2.2, 2.2, 2.2, 2.2], "600 K": [2.3, 2.3, 2.4, 2.5], "900 K": [2.5, 2.5, 2.6, 2.7]}, "highest_power_factor_over_relaxation_time_1e10_W_per_m_K2_s": {"300 K": 6.6, "600 K": 17, "900 K": 27}, "doping_at_that_power_factor_per_cm3": {"300 K": 3e+20, "600 K": 9e+20, "900 K": 1e+21}, "seebeck_coefficient_at_that_power_factor_microvolt_per_K": {"300 K": 137, "600 K": 140, "900 K": 180}, "gap_of_these_bands_eV": 2.57}, "structure": {"cell": {"a": 8.547, "b": 6.223, "c": 7.372, "beta": 115.44}, "sites": [["Zr", "4e", 0, 0.4632, 0.25], ["Te", "4a", 0, 0, 0], ["O", "4e", 0, 0.1014, 0.25], ["O", "8f", 0.012, 0.3028, 0.9667], ["O", "8f", 0.2407, 0.0226, 0.6251]], "relaxed_in": "r²SCAN", "starting_structure": "a guess, made by putting other elements into another crystal's structure, and relaxing or resizing it with learned potentials"}, "ground_state": {"method": "r²SCAN", "program": "dft", "energy_above_hull_meV_per_atom": 0, "magnetic_order": "none"}, "notes_on_the_results": {"notes": ["The bands have a gap of 2.57 eV, against a gap of 2.56 eV without spin–orbit coupling.", "Within 0.3 eV of their top, the valence bands have maxima at Γ (one valley), at the zone-boundary point k = (0.5, 0.5, 0) (2 valleys, 0.23 eV lower) and at the zone-boundary point k = (0, 0, 0.5) (one valley, 0.23 eV lower). Here k is in the reciprocal axes of the conventional cell. Valleys with a barrier of under 15 meV between them count as one.", "The highest power factor is sought among the dopings of 10¹⁷ to 10²¹ per cm³ that give the coefficient the carriers' own sign, and leave the Fermi level within 0.5 eV of the gap. At 900 K it is still rising at one of those limits."]}, "run_times": {"this_property": ["r²SCAN+SOC single point with band energies, 3 runs (14 atoms, 63 k-points): from 20 s (bands at 65 k-points) to 34 s (bands at 165 k-points) on 16 vCPUs (Intel Xeon), summing to 85 s.", "BoltzTraP2, band interpolation and Boltzmann transport (14 atoms, 9 bands, 262 irreducible k-points): 5 s on 4 vCPUs (Intel Xeon).", "BoltzTraP2, band interpolation and search for valleys (14 atoms, 9 bands, 262 irreducible k-points): 3 s on 4 vCPUs (Intel Xeon).", "Together these used 23 vCPU-minutes."]}}